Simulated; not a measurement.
{"formula": "Mn2TiTe4", "space_group": "C2/m", "property": "Bader charges", "method": {"name": "r²SCAN, with Bader's analysis of the density", "program": "our DFT code", "known_error": "In our tests on over 100 crystals, our DFT code's and VASP's mean charges of an element differed by 0.01 e in the median, and by about 0.3 e at most, in perchlorates, where our DFT code's match a calculation with all the electrons."}, "notes": ["Sites are numbered by element in the order of the structure's list, and are given only where an element's atoms differ by 0.05 e or more.", "A Bader charge is not an oxidation state: in a salt it's usually smaller, and in an alloy it also counts how the atoms share the space.", "Our own script averages the atoms' charges, and gives any maximum of the density on a bond between two like atoms of a non-metal or metalloid to those atoms.", "Electrons between the atoms, as in an electride, count as an atom's unless the density has a maximum there.", "The values leave out spin–orbit coupling.", "The remaining notes are on the crystal's structure and ground state.", "r²SCAN can give a metal moments that are too large, or that the real one lacks, and can choose the wrong order."], "structure": {"cell": {"a": 14.407, "b": 4.012, "c": 7.149, "beta": 118.03}, "sites": [["Mn", "4i", 0.2626, 0, 0.2896], ["Ti", "2a", 0, 0, 0], ["Te", "4i", 0.1123, 0, 0.4414], ["Te", "4i", 0.3671, 0, 0.0268]], "relaxed_in": "r²SCAN", "starting_structure": "a calculated one from the Alexandria database"}, "values": {"mean_charges_e": {"Mn": 0.98, "Ti": 1.43, "Te": -0.85}, "charges_of_unlike_sites_e": {"Te1": -0.79, "Te2": -0.9}, "mean_basin_volumes_Å3": {"Mn": 13.6, "Ti": 11.8, "Te": 35.9}}, "ground_state": {"method": "r²SCAN", "program": "our DFT code", "energy_above_hull_meV_per_atom": 68, "magnetic_order": "ferromagnetic"}, "run_times": {"this_property": ["Our DFT code, r²SCAN single point with Bader charges (7 atoms, 576 k-points, spin-polarised): 45 s on 16 vCPUs (AMD EPYC)."]}}